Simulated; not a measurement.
{"material": "amorphous SiO₂/largely crystalline HfO₂ with an oxide layer of 75% Pm and 25% Mg", "family": "dipole layers between amorphous silica and largely crystalline hafnia", "design": {"dopant": "Pm", "codopant": "Mg", "share": 25}, "added_cations_1e14_per_cm2": {"Mg": 1.81, "Pm": 5.44}, "method": "Learned potentials made this structure. NEP89 quenched the two films, and PET-MAD relaxed them, and then, with every mass set to 25 u, melted the middle of the stack at 5000 K, held it at 3200 K for 4.5 ps, cooled it to 1400 K in 9 ps and then to 100 K, and relaxed it. r²SCAN in our DFT code at 500 eV (PAW, Γ point, dipole correction) then relaxed it for up to 12 steps, towards 0.12 eV/Å. Atoms tagged 0 stayed where the potentials put them, and those tagged 2 moved as one body. The undoped stacks' and crystalline oxides' values were calculated beforehand in our DFT code, with the same PAW files. A threshold shift is the vacuum step of a blank, which is the same stack with a layer of HfO₂, less this stack's. The learned potential is poor for open 4f shells, so it melted La in place of Pm, and only the DFT relaxation tells the two apart. There Pm is trivalent, with its 4f electrons held in the core, so their levels are left out of the gap.", "check_against_measurements": "This method missed its check: for six elements, differences between mean shifts were 0.32 V off, where 0.25 was allowed and predicting no change gives 0.44. That supports a large change's direction, and not its size. The other quantities are unchecked. No measured shift was compared for Pm.", "limits": "There is no silicon channel, gate metal or fixed charge, and the layer was put at the interface by hand. The potentials have no explicit long-range electrostatics. PET-MAD's energies favour large dipoles more than r²SCAN's do, so it probably exaggerates differences between layers. The slab's free faces can set its gap. The melt's height is fixed by an assumed volume for each oxide, which the added thickness mostly repeats.", "note": "This is one small glass. Its step scatters from glass to glass by 0.6 to 1.2 V, depending on the layer, so only the mean of many is a prediction. A state's shares are as our DFT code divides it among the atoms, and another division would give other shares.", "caution": "Some of these results are doubtful; see the notes after them.", "zero_of_the_shifts": "The blank only adds HfO₂ to HfO₂, which should shift nothing, yet its vacuum step lies 0.26 ± 0.05 V from that of the stack with no layer, for an unknown cause. So the zero of these shifts is unsure by about that much, and those from the blank were mostly more negative than the measured ones.", "threshold_shift_of_all_cells_V": {"mean": -0.619, "standard_error": 0.078, "cells": 128, "mean_from_the_stack_with_no_layer": -0.355}, "r2SCAN": {"vacuum_step_hafnia_less_silica_eV": -0.89, "slab_gap_eV": 4.401, "highest_filled_state_shares": {"O": 0.95, "Si": 0.02, "Hf": 0.01, "Pm": 0.01, "Mg": 0.01}, "lowest_empty_state_shares": {"O": 0.41, "Si": 0.0, "Hf": 0.58, "Pm": 0.0, "Mg": 0.0}, "threshold_shift_V": -1.113, "largest_force_left_eV_per_angstrom": 0.104, "dopants": {"Mg": {"effective_coordination_number": 4.1, "oxygen_bond_angstrom": 2.013, "share_of_its_oxygens_on_Si": 0.67, "share_of_its_oxygens_on_Hf": 0.33}, "Pm": {"effective_coordination_number": 5.2, "oxygen_bond_angstrom": 2.357, "share_of_its_oxygens_on_Si": 0.61, "share_of_its_oxygens_on_Hf": 0.43}}, "Si_O_Si_bridges": 41, "oxygens_on_one_Si": 15, "O_O_bonds": 0}, "structure_from_the_learned_potentials": {"cell_angstrom": [10.5, 10.5, 30.0], "elements": "O O Si O Si Si Si O O O O Si O O O O O O O Si O Si O Si O Si Si O O Si O Si O O O O O Si O O Si O Si Si O O Si O O O O Si Si O O O Si O Si O O O O O O O O Si O Si Si O Hf O O Hf O Hf O O Hf O Hf O O O O O Hf Hf O O Hf O O O O Hf O O Hf O O O O O O O Hf Hf O O O O Hf O Hf O Hf Hf O O Hf Hf Hf O O Hf O O Hf O Hf O O O O Hf O Hf O O O O Pm O Pm O O Pm O O Pm Mg O O Pm Pm O O O O Mg", "tags": "0111000110110110100101010110110110111100010001011111101100011000100111012211111112222121122112112121121111221221212222211222112122222111221121211111111111111111111", "positions_angstrom": [[1.367, 3.552, 9.443], [0.853, 5.065, 11.654], [6.805, 4.998, 9.982], [5.91, 6.034, 10.866], [2.68, 0.043, 7.648], [1.785, 3.06, 7.947], [7.221, 2.867, 6.332], [6.742, 0.186, 11.815], [7.692, 10.305, 14.607], [1.906, 1.447, 7.88], [0.298, 7.563, 11.85], [7.028, 0.763, 13.4], [5.672, 4.278, 9.035], [9.872, 9.383, 15.87], [5.446, 0.461, 13.912], [3.459, 10.0, 8.994], [2.612, 3.11, 11.747], [0.466, 3.497, 7.022], [2.461, 7.602, 8.973], [1.891, 2.572, 13.121], [6.526, 1.433, 5.93], [10.29, 0.869, 13.225], [8.234, 2.994, 7.684], [8.569, 10.365, 15.96], [9.153, 5.465, 6.954], [3.333, 7.431, 14.01], [7.972, 10.433, 10.69], [6.089, 9.77, 7.164], [8.835, 9.172, 11.285], [6.668, 3.885, 12.718], [8.081, 5.749, 9.272], [10.434, 9.033, 11.286], [8.764, 4.185, 15.647], [5.876, 3.805, 6.544], [2.692, 1.224, 13.444], [0.46, 10.143, 12.364], [3.854, 7.06, 15.526], [2.029, 4.294, 10.814], [10.291, 7.312, 8.267], [7.688, 7.738, 7.742], [4.943, 3.433, 7.855], [8.726, 1.156, 12.888], [8.811, 6.591, 8.075], [9.366, 3.856, 6.802], [3.839, 0.305, 6.5], [3.789, 8.486, 11.1], [5.399, 0.698, 6.897], [3.322, 5.31, 10.744], [9.882, 5.81, 13.734], [7.948, 6.715, 15.481], [0.364, 2.263, 12.464], [0.609, 6.279, 12.785], [8.552, 5.482, 14.67], [5.242, 8.067, 8.954], [7.427, 3.916, 11.168], [1.786, 3.507, 14.417], [3.756, 8.474, 9.526], [8.5, 3.417, 5.412], [6.584, 8.789, 8.332], [5.103, 4.211, 12.456], [1.909, 6.611, 13.712], [1.533, 9.385, 7.351], [3.312, 3.668, 7.645], [7.314, 9.8, 9.381], [6.538, 1.17, 18.715], [0.505, 9.265, 9.744], [5.182, 1.82, 8.087], [0.467, 9.036, 17.001], [7.805, 9.596, 17.172], [4.59, 5.62, 11.749], [1.046, 8.33, 8.53], [8.786, 1.204, 10.236], [8.398, 9.538, 23.054], [4.9, 0.473, 24.581], [6.781, 3.868, 18.927], [1.454, 0.051, 19.254], [1.27, 9.271, 20.898], [4.954, 5.19, 19.101], [8.513, 9.254, 20.728], [10.298, 9.038, 18.599], [10.112, 2.531, 20.442], [10.145, 5.406, 22.772], [1.394, 4.287, 23.058], [3.148, 0.15, 22.769], [3.146, 5.397, 22.763], [1.317, 7.734, 16.776], [10.148, 0.155, 22.761], [8.42, 3.985, 20.966], [1.411, 5.187, 19.049], [6.648, 6.873, 24.154], [1.396, 0.472, 24.582], [4.946, 6.666, 20.592], [4.835, 10.356, 19.15], [1.393, 2.914, 24.532], [1.467, 10.355, 17.14], [9.954, 3.78, 18.846], [4.893, 2.915, 24.536], [8.466, 5.228, 19.391], [3.146, 2.871, 22.576], [4.899, 1.407, 20.658], [6.592, 2.521, 20.468], [8.395, 5.726, 24.588], [5.322, 5.117, 17.088], [1.347, 4.018, 20.774], [10.126, 6.314, 18.94], [4.646, 9.48, 17.127], [10.146, 8.129, 22.575], [6.647, 8.127, 22.571], [6.685, 7.775, 20.52], [10.148, 6.876, 24.16], [4.897, 5.724, 24.577], [1.458, 6.719, 20.583], [10.148, 2.879, 22.574], [8.308, 1.451, 20.596], [3.148, 6.87, 24.15], [3.147, 8.123, 22.567], [10.148, 1.622, 24.156], [6.649, 0.154, 22.764], [6.648, 1.62, 24.159], [3.2, 2.583, 20.431], [7.392, 5.022, 13.572], [8.398, 0.472, 24.582], [1.397, 9.537, 23.053], [3.147, 1.62, 24.16], [10.208, 7.831, 20.397], [4.972, 3.971, 20.885], [8.396, 8.167, 24.527], [3.191, 7.748, 20.5], [4.896, 8.165, 24.525], [8.399, 2.914, 24.529], [4.896, 4.282, 23.057], [6.648, 5.402, 22.766], [8.397, 4.289, 23.059], [3.046, 9.089, 19.048], [1.425, 1.518, 20.687], [8.456, 6.704, 20.811], [1.399, 8.166, 24.526], [4.898, 9.536, 23.053], [3.172, 1.152, 18.855], [8.277, 10.481, 19.056], [1.399, 5.725, 24.583], [10.127, 1.049, 18.945], [6.642, 2.875, 22.578], [6.844, 6.458, 18.842], [3.314, 4.656, 15.915], [8.588, 1.392, 16.557], [0.037, 2.789, 16.353], [4.528, 2.547, 16.055], [3.249, 6.46, 18.66], [6.387, 7.707, 16.739], [6.829, 2.476, 13.461], [6.524, 9.104, 19.092], [3.613, 0.477, 15.578], [9.12, 2.586, 11.411], [4.34, 6.607, 12.986], [3.296, 3.948, 18.958], [4.12, 10.465, 12.098], [6.63, 2.966, 16.676], [0.182, 1.065, 14.738], [1.432, 4.513, 17.142], [4.829, 9.224, 20.928], [3.345, 9.021, 13.854], [3.142, 7.997, 17.271]]}, "structure_after_r2SCAN": {"cell_angstrom": [10.5, 10.5, 30.0], "elements": "O O Si O Si Si Si O O O O Si O O O O O O O Si O Si O Si O Si Si O O Si O Si O O O O O Si O O Si O Si Si O O Si O O O O Si Si O O O Si O Si O O O O O O O O Si O Si Si O Hf O O Hf O Hf O O Hf O Hf O O O O O Hf Hf O O Hf O O O O Hf O O Hf O O O O O O O Hf Hf O O O O Hf O Hf O Hf Hf O O Hf Hf Hf O O Hf O O Hf O Hf O O O O Hf O Hf O O O O Pm O Pm O O Pm O O Pm Mg O O Pm Pm O O O O Mg", "tags": "0111000110110110100101010110110110111100010001011111101100011000100111012211111112222121122112112121121111221221212222211222112122222111221121211111111111111111111", "positions_angstrom": [[1.367, 3.552, 9.443], [0.92, 5.07, 11.569], [6.831, 4.975, 9.957], [5.98, 6.047, 10.814], [2.68, 0.043, 7.648], [1.785, 3.06, 7.947], [7.221, 2.867, 6.332], [6.777, 0.368, 11.683], [7.962, 10.269, 14.238], [1.906, 1.447, 7.88], [0.218, 7.536, 11.798], [7.125, 0.829, 13.278], [5.672, 4.278, 9.035], [10.056, 9.352, 15.513], [5.615, 0.405, 13.889], [3.459, 10.0, 8.994], [2.772, 3.129, 11.629], [0.466, 3.497, 7.022], [2.461, 7.602, 8.973], [2.053, 2.494, 12.95], [6.526, 1.433, 5.93], [10.339, 0.937, 13.062], [8.234, 2.994, 7.684], [8.756, 10.329, 15.634], [9.153, 5.465, 6.954], [3.426, 7.362, 13.907], [8.028, 10.518, 10.601], [6.089, 9.77, 7.164], [8.822, 9.253, 11.271], [6.738, 3.885, 12.644], [8.081, 5.749, 9.272], [10.411, 9.028, 11.268], [8.713, 4.249, 15.557], [5.876, 3.805, 6.544], [2.854, 1.142, 13.259], [0.464, 10.122, 12.331], [3.988, 6.859, 15.356], [2.108, 4.311, 10.758], [10.291, 7.312, 8.267], [7.688, 7.738, 7.742], [4.943, 3.433, 7.855], [8.804, 1.378, 12.693], [8.811, 6.591, 8.075], [9.366, 3.856, 6.802], [3.839, 0.305, 6.5], [3.798, 8.478, 11.09], [5.399, 0.698, 6.897], [3.389, 5.331, 10.639], [9.993, 5.705, 13.67], [8.076, 6.84, 15.247], [0.544, 2.222, 12.244], [0.66, 6.269, 12.698], [8.593, 5.53, 14.532], [5.242, 8.067, 8.954], [7.474, 3.868, 11.092], [1.916, 3.436, 14.236], [3.756, 8.474, 9.526], [8.5, 3.417, 5.412], [6.584, 8.789, 8.332], [5.171, 4.192, 12.364], [1.99, 6.63, 13.542], [1.533, 9.385, 7.351], [3.312, 3.668, 7.645], [7.314, 9.8, 9.381], [6.665, 0.984, 18.344], [0.505, 9.265, 9.744], [5.182, 1.82, 8.087], [0.624, 8.861, 16.607], [7.963, 9.5, 16.786], [4.655, 5.601, 11.653], [1.046, 8.33, 8.53], [8.887, 1.222, 10.059], [8.556, 9.298, 22.647], [5.058, 0.233, 24.174], [6.937, 3.668, 18.534], [1.609, -0.16, 18.875], [1.407, 9.062, 20.504], [5.12, 4.987, 18.711], [8.652, 9.032, 20.329], [10.469, 8.839, 18.201], [10.265, 2.318, 20.036], [10.303, 5.165, 22.365], [1.551, 4.046, 22.651], [3.306, -0.09, 22.362], [3.304, 5.157, 22.356], [1.426, 7.536, 16.363], [10.306, -0.085, 22.354], [8.584, 3.774, 20.55], [1.571, 5.011, 18.696], [6.806, 6.633, 23.747], [1.554, 0.232, 24.175], [5.12, 6.449, 20.201], [4.992, 10.172, 18.786], [1.551, 2.674, 24.125], [1.708, 10.114, 16.768], [10.1, 3.562, 18.43], [5.051, 2.675, 24.129], [8.616, 5.024, 18.97], [3.303, 2.631, 22.169], [5.038, 1.199, 20.289], [6.738, 2.315, 20.069], [8.553, 5.485, 24.181], [5.506, 4.903, 16.72], [1.503, 3.8, 20.382], [10.28, 6.116, 18.552], [4.794, 9.366, 16.783], [10.304, 7.888, 22.168], [6.805, 7.886, 22.164], [6.853, 7.567, 20.119], [10.305, 6.635, 23.753], [5.055, 5.484, 24.17], [1.611, 6.522, 20.206], [10.306, 2.639, 22.167], [8.454, 1.243, 20.209], [3.306, 6.63, 23.744], [3.305, 7.883, 22.16], [10.306, 1.382, 23.749], [6.807, -0.086, 22.357], [6.806, 1.38, 23.752], [3.35, 2.379, 20.014], [7.462, 5.07, 13.42], [8.556, 0.232, 24.175], [1.555, 9.297, 22.646], [3.305, 1.38, 23.753], [10.357, 7.62, 19.997], [5.129, 3.756, 20.478], [8.554, 7.927, 24.12], [3.362, 7.524, 20.112], [5.054, 7.925, 24.118], [8.557, 2.674, 24.122], [5.054, 4.042, 22.65], [6.806, 5.161, 22.359], [8.555, 4.049, 22.652], [3.204, 8.889, 18.694], [1.589, 1.312, 20.286], [8.607, 6.478, 20.407], [1.557, 7.925, 24.119], [5.056, 9.296, 22.646], [3.332, 0.954, 18.446], [8.427, 10.307, 18.679], [1.557, 5.484, 24.176], [10.28, 0.827, 18.574], [6.8, 2.635, 22.172], [6.996, 6.28, 18.432], [3.469, 4.47, 15.705], [8.687, 1.349, 16.261], [0.017, 2.928, 16.0], [4.571, 2.421, 15.83], [3.403, 6.262, 18.295], [6.499, 7.669, 16.522], [6.866, 2.526, 13.505], [6.672, 8.892, 18.675], [3.679, 0.396, 15.44], [9.294, 2.652, 11.167], [4.434, 6.604, 12.861], [3.452, 3.754, 18.54], [4.318, 10.338, 12.142], [6.69, 2.822, 16.345], [0.249, 1.162, 14.565], [1.551, 4.399, 16.801], [5.006, 8.996, 20.534], [3.499, 8.965, 13.842], [3.233, 7.846, 16.936]]}, "notes_on_the_results": {"known_limit": "Where our DFT code holds a lanthanide's 4f shell in the core, it uses pslibrary's PAW files with an added f projector. That projector was set by agreement with VASP, so a repeat in VASP isn't wholly independent. "}, "run_times": ["melt and quench of 2 cells with the learned potential PET-MAD, 64 runs (163 atoms): 2,687 to 6,973 s each on 4 vCPUs (AMD EPYC, Intel Xeon).", "r²SCAN relaxation in our DFT code, 128 runs (163 atoms): 160 to 1,145 s each on 16 vCPUs (AMD EPYC, Intel Xeon).", "HSE06 single point in our DFT code, 4 runs (163 atoms): 549 to 961 s each on 16 vCPUs (AMD EPYC, Intel Xeon)."]}